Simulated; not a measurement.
{"formula": "TiPt", "space_group": "Pmma", "property": "magnetic order and moments", "units": {"net spin moment": "μB per formula unit", "spin moment of Ti": "μB"}, "notes": ["An atom's calculated moment is the spin within a sphere whose radius is about 0.4 of its shortest bond. That isn't what is measured: in an ionic crystal it leaves out part of the ion's spin, a tenth in one test. So no difference from a measured moment is worked out.", "A ground state's magnetic order is among collinear orders.", "A ground state's net spin moment is of the spins alone.", "A ground state's spin moment of Ti is of the spin within an atomic sphere.", "A hybrid's magnetic order is among a few collinear orders from r²SCAN's search.", "The starting structure is a calculated one from the Materials Project, with 4 atoms in the primitive cell.", "Each ground state has the lowest of a few collinear magnetic orders, which needn't be the real crystal's.", "A method without structure_from relaxed the crystal itself. Its time sums all of its runs on this crystal, with any search of magnetic orders. A method with structure_from starts from that ground state, whose runs its time leaves out, and so does one with relaxed_again_from, which then relaxes the crystal by its own method. Runs on elements and free atoms, which many crystals share, are mostly left out too. Machines differ, so like runs' times can differ severalfold. K-points are counted before symmetry."], "calculated": {"the local density approximation": [{"method": "LDA", "program": "our DFT code", "values": {"magnetic order": "none", "net spin moment": 0.0, "spin moment of Ti": 0.0}, "vCPU_hours": 0.2, "longest_run": "Our DFT code, LDA single point (8 atoms, 294 k-points, spin-polarised, light settings): 17 s on 4 vCPUs (Intel Xeon)"}], "GGAs": [{"method": "AM05", "program": "VASP 6.6.1", "values": {"magnetic order": "none", "net spin moment": 0.0, "spin moment of Ti": 0.0}}, {"method": "BLYP", "program": "our DFT code", "values": {"magnetic order": "none", "net spin moment": 0.0, "spin moment of Ti": 0.0}, "vCPU_hours": 0.25, "longest_run": "Our DFT code, BLYP single point with band energies (4 atoms, 686 k-points, bands at 525 k-points): 18 s on 4 vCPUs (AMD EPYC)"}, {"method": "PBE", "program": "VASP 6.6.1", "values": {"magnetic order": "none", "net spin moment": 0.0, "spin moment of Ti": 0.0}}, {"method": "PBE", "program": "our DFT code", "values": {"magnetic order": "none", "net spin moment": 0.0, "spin moment of Ti": 0.0}, "vCPU_hours": 0.35, "longest_run": "Our DFT code, PBE single point (8 atoms, 256 k-points, spin-polarised, light settings): 20 s on 4 vCPUs (Intel Xeon)"}, {"method": "PBEsol", "program": "our DFT code", "values": {"magnetic order": "none", "net spin moment": 0.0, "spin moment of Ti": 0.0}, "vCPU_hours": 0.21, "longest_run": "Our DFT code, PBEsol single point (8 atoms, 256 k-points, spin-polarised, light settings): 17 s on 4 vCPUs (Intel Xeon)"}, {"method": "PBEsol", "program": "VASP 6.6.1", "values": {"magnetic order": "none", "net spin moment": 0.0, "spin moment of Ti": 0.0}}, {"method": "revPBE", "program": "our DFT code", "values": {"magnetic order": "none", "net spin moment": 0.0, "spin moment of Ti": 0.0}, "vCPU_hours": 0.27, "longest_run": "Our DFT code, revPBE single point with band energies (4 atoms, 672 k-points, bands at 525 k-points): 26 s on 4 vCPUs (Intel Xeon)"}, {"method": "RPBE", "program": "our DFT code", "values": {"magnetic order": "none", "net spin moment": 0.0, "spin moment of Ti": 0.0}, "vCPU_hours": 0.2, "longest_run": "Our DFT code, RPBE single point with band energies (4 atoms, 686 k-points, bands at 525 k-points): 19 s on 4 vCPUs (AMD EPYC)"}], "GGAs with dispersion forces": [{"method": "BEEF-vdW", "program": "VASP 6.6.1", "values": {"magnetic order": "none", "net spin moment": 0.0, "spin moment of Ti": 0.0}}, {"method": "optB86b-vdW", "program": "VASP 6.6.1", "values": {"magnetic order": "none", "net spin moment": 0.0, "spin moment of Ti": 0.0}}, {"method": "optB88-vdW", "program": "VASP 6.6.1", "values": {"magnetic order": "none", "net spin moment": 0.0, "spin moment of Ti": 0.0}}, {"method": "PBE+D3", "program": "our DFT code", "values": {"magnetic order": "none", "net spin moment": 0.0, "spin moment of Ti": 0.0}, "vCPU_hours": 0.29, "longest_run": "Our DFT code, PBE+D3 single point (8 atoms, 256 k-points, spin-polarised, light settings): 24 s on 4 vCPUs (Intel Xeon)"}, {"method": "rev-vdW-DF2", "program": "VASP 6.6.1", "values": {"magnetic order": "none", "net spin moment": 0.0, "spin moment of Ti": 0.0}}, {"method": "revPBE+D3", "program": "our DFT code", "values": {"magnetic order": "none", "net spin moment": 0.0, "spin moment of Ti": 0.0}, "vCPU_hours": 0.23, "longest_run": "Our DFT code, revPBE+D3 single point (8 atoms, 294 k-points, spin-polarised, light settings): 19 s on 4 vCPUs (AMD EPYC)"}, {"method": "rVV10", "program": "VASP 6.6.1", "values": {"magnetic order": "none", "net spin moment": 0.0, "spin moment of Ti": 0.0}}, {"method": "vdW-DF-cx", "program": "VASP 6.6.1", "values": {"magnetic order": "none", "net spin moment": 0.0, "spin moment of Ti": 0.0}}, {"method": "vdW-DF2", "program": "VASP 6.6.1", "values": {"magnetic order": "none", "net spin moment": 0.0, "spin moment of Ti": 0.0}}, {"method": "vdW-DF3-opt2", "program": "VASP 6.6.1", "values": {"magnetic order": "none", "net spin moment": 0.0, "spin moment of Ti": 0.0}}], "meta-GGAs": [{"method": "LAK", "program": "VASP 6.6.1", "qualified_as": {"net spin moment": "in its own antiferromagnetic order"}, "values": {"magnetic order": "antiferromagnetic", "net spin moment": 0.0, "spin moment of Ti": 0.36}}, {"method": "MS2", "program": "VASP 6.6.1", "values": {"magnetic order": "none", "net spin moment": 0.0, "spin moment of Ti": 0.0}}, {"method": "OFR2", "program": "VASP 6.6.1", "values": {"magnetic order": "none", "net spin moment": 0.0, "spin moment of Ti": 0.0}}, {"method": "revTPSS", "program": "VASP 6.6.1", "values": {"magnetic order": "none", "net spin moment": 0.0, "spin moment of Ti": 0.0}}, {"method": "r²SCAN", "program": "our DFT code", "qualified_as": {"magnetic order": "undecided", "net spin moment": "in its own antiferromagnetic order"}, "values": {"magnetic order": "antiferromagnetic", "net spin moment": 0.0, "spin moment of Ti": 0.33}, "vCPU_hours": 1.1, "longest_run": "Our DFT code, r²SCAN single point with band energies (8 atoms, 1,700 k-points, bands at 327 k-points, spin-polarised): 95 s on 4 vCPUs (Intel Xeon)"}, {"method": "r²SCAN", "program": "VASP 6.6.1", "qualified_as": {"magnetic order": "undecided", "net spin moment": "in its own antiferromagnetic order"}, "values": {"magnetic order": "antiferromagnetic", "net spin moment": 0.0, "spin moment of Ti": 0.34}}, {"method": "r²SCAN", "program": "ABINIT 10.8.3", "qualified_as": {"magnetic order": "undecided", "net spin moment": "in its own antiferromagnetic order"}, "values": {"magnetic order": "antiferromagnetic", "net spin moment": 0.0, "spin moment of Ti": 0.35}}, {"method": "r²SCAN+D3", "program": "our DFT code", "qualified_as": {"magnetic order": "undecided", "net spin moment": "in its own antiferromagnetic order"}, "values": {"magnetic order": "antiferromagnetic", "net spin moment": 0.0, "spin moment of Ti": 0.31}, "vCPU_hours": 0.56, "longest_run": "Our DFT code, r²SCAN+D3 single point (4 atoms, 540 k-points, spin-polarised, light settings): 26 s on 4 vCPUs (Intel Xeon)"}, {"method": "r²SCAN+D4", "program": "our DFT code", "qualified_as": {"magnetic order": "undecided", "net spin moment": "in its own antiferromagnetic order"}, "values": {"magnetic order": "antiferromagnetic", "net spin moment": 0.0, "spin moment of Ti": 0.33}, "vCPU_hours": 0.63, "longest_run": "Our DFT code, r²SCAN+D4 single point (8 atoms, 256 k-points, spin-polarised, light settings): 23 s on 4 vCPUs (AMD EPYC)"}, {"method": "r²SCAN+rVV10", "program": "our DFT code", "qualified_as": {"magnetic order": "undecided", "net spin moment": "in its own antiferromagnetic order"}, "values": {"magnetic order": "antiferromagnetic", "net spin moment": 0.0, "spin moment of Ti": 0.32}, "vCPU_hours": 0.89, "longest_run": "Our DFT code, r²SCAN+rVV10 single point with band energies (8 atoms, 1,700 k-points, bands at 327 k-points, spin-polarised): 41 s on 16 vCPUs (AMD EPYC)"}, {"method": "SCAN", "program": "VASP 6.6.1", "qualified_as": {"magnetic order": "undecided", "net spin moment": "in its own antiferromagnetic order"}, "values": {"magnetic order": "antiferromagnetic", "net spin moment": 0.0, "spin moment of Ti": 0.31}}], "hybrid functionals": [{"method": "B3LYP", "program": "our DFT code", "qualified_as": {"magnetic order": "its energy against the other sort of order wasn't established"}, "values": {"magnetic order": "ferrimagnetic", "net spin moment": 0.02, "spin moment of Ti": 0.44}, "vCPU_hours": 15, "longest_run": "Our DFT code, B3LYP relaxation (8 atoms, 216 k-points, spin-polarised, 6 steps): 28 min on 16 vCPUs (AMD EPYC)", "notes_on_the_results": {"notes": ["Its ground state is ferrimagnetic by opposed spins, unequal in size or number, on sites that are all alike in the starting structure."]}}, {"method": "HSE06", "program": "our DFT code", "qualified_as": {"magnetic order": "undecided", "net spin moment": "in its own antiferromagnetic order"}, "notes": ["In a magnetic alloy or element, HSE06 has several states of the d orbitals, and one of lower symmetry may lie below this one. In our tests in HSE06 one did in four of eight such metals, by 0.04 to 0.21 eV per atom. Opposed spins can themselves lower the symmetry and reach such a state, so the difference between the two orders may be off by as much."], "values": {"magnetic order": "antiferromagnetic", "net spin moment": 0.0, "spin moment of Ti": 0.43}, "vCPU_hours": 12, "longest_run": "Our DFT code, HSE06 relaxation (8 atoms, 216 k-points, spin-polarised, 6 steps): 13 min on 16 vCPUs (AMD EPYC)"}, {"method": "HSE06+D3", "program": "our DFT code", "qualified_as": {"magnetic order": "undecided", "net spin moment": "in its own antiferromagnetic order"}, "values": {"magnetic order": "antiferromagnetic", "net spin moment": 0.0, "spin moment of Ti": 0.41}, "vCPU_hours": 11, "longest_run": "Our DFT code, HSE06+D3 relaxation (8 atoms, 216 k-points, spin-polarised, 6 steps): 22 min on 16 vCPUs (Intel Xeon)"}, {"method": "HSEsol", "program": "our DFT code", "qualified_as": {"magnetic order": "undecided", "net spin moment": "in its own antiferromagnetic order"}, "notes": ["In a magnetic alloy or element, HSEsol has several states of the d orbitals, and one of lower symmetry may lie below this one. In our tests in HSE06 one did in four of eight such metals, by 0.04 to 0.21 eV per atom. Opposed spins can themselves lower the symmetry and reach such a state, so the difference between the two orders may be off by as much."], "values": {"magnetic order": "antiferromagnetic", "net spin moment": 0.0, "spin moment of Ti": 0.41}, "vCPU_hours": 14, "longest_run": "Our DFT code, HSEsol relaxation (8 atoms, 216 k-points, spin-polarised, 7 steps): 18 min on 16 vCPUs (AMD EPYC)"}, {"method": "PBE0", "program": "our DFT code", "qualified_as": {"magnetic order": "its energy against the other sort of order wasn't established", "net spin moment": "in its own antiferromagnetic order"}, "values": {"magnetic order": "antiferromagnetic", "net spin moment": 0.0, "spin moment of Ti": 0.42}, "vCPU_hours": 23, "longest_run": "Our DFT code, PBE0 relaxation (8 atoms, 216 k-points, spin-polarised, 5 steps): 20 min on 16 vCPUs (AMD EPYC)"}, {"method": "r²SCAN0", "program": "our DFT code", "qualified_as": {"magnetic order": "undecided"}, "notes": ["In a magnetic alloy or element, r²SCAN0 has several states of the d orbitals, and one of lower symmetry may lie below this one. In our tests in HSE06 one did in four of eight such metals, by 0.04 to 0.21 eV per atom. Opposed spins can themselves lower the symmetry and reach such a state, so the difference between the two orders may be off by as much."], "values": {"magnetic order": "ferrimagnetic", "net spin moment": 0.04, "spin moment of Ti": 0.47}, "vCPU_hours": 26, "longest_run": "Our DFT code, r²SCAN0 relaxation (8 atoms, 216 k-points, spin-polarised, 6 steps): 37 min on 16 vCPUs (Intel Xeon)", "notes_on_the_results": {"notes": ["Its ground state is ferrimagnetic by opposed spins, unequal in size or number, on sites that are all alike in the starting structure."]}}, {"method": "r²SCANh", "program": "our DFT code", "qualified_as": {"magnetic order": "undecided", "net spin moment": "in its own antiferromagnetic order"}, "notes": ["In a magnetic alloy or element, r²SCANh has several states of the d orbitals, and one of lower symmetry may lie below this one. In our tests in HSE06 one did in four of eight such metals, by 0.04 to 0.21 eV per atom. Opposed spins can themselves lower the symmetry and reach such a state, so the difference between the two orders may be off by as much."], "values": {"magnetic order": "antiferromagnetic", "net spin moment": 0.0, "spin moment of Ti": 0.41}, "vCPU_hours": 7.8, "longest_run": "Our DFT code, r²SCANh relaxation (8 atoms, 216 k-points, spin-polarised, 4 steps): 7.4 min on 16 vCPUs (AMD EPYC)"}]}, "without_a_value": [{"methods": ["HSE06 in VASP"], "why": "It gave no result. The magnetic cell is over our size limit for HSE06 in VASP, which counts its volume, electrons and k-points."}, {"methods": ["r²SCAN-L in VASP"], "why": "It gave no result. The electrons did not reach self-consistency."}]}